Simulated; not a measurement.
{"formula": "CdMn3I8", "space_group": "R-3m", "property": "band gap", "method": {"name": "HSE06, without phonons or spin–orbit coupling, but for the values that name the coupling", "program": "dft", "known_error": "We have no test on such magnets, and in our tests on 44 magnetic insulators of 3d metals HSE06 missed the measured gap by 0.7 eV on average."}, "notes": ["Whether the gap is direct is judged in the zone of the magnetic cell, which is twice as large as the crystal's primitive cell and folds its bands.", "Excitations within a partly filled d shell can absorb light far below this gap.", "That is with the moments along c, and is only an estimate, since a magnet's band edges may be other states in the two methods.", "The remaining notes are on the crystal's structure and ground state.", "r²SCAN+U+rVV10 can choose the wrong magnetic order, or give one to a crystal that really has none."], "caution": "The crystal's structure or ground state is in some doubt; see the notes after the results.", "structure": {"cell": {"a": 8.344, "c": 20.62}, "sites": [["Cd", "3a", 0, 0, 0], ["Mn", "9e", 0.5, 0, 0], ["I", "6c", 0, 0, 0.2526], ["I", "18h", 0.1635, 0.8365, 0.5849]], "relaxed_in": "r²SCAN+U+rVV10 (U = 1.7 eV on Mn)", "starting_structure": "a calculated one from the Alexandria database"}, "values": {"band_gap_eV": 2.68, "gap_type": "direct", "least_direct_gap_eV": 2.68, "band_gap_with_spin_orbit_eV": 2.39, "sizes_of_the_largest_moments_within_atomic_spheres_μB": {"Mn": 4.63}}, "ground_state": {"method": "r²SCAN+U+rVV10", "program": "dft", "energy_above_hull_meV_per_atom": 2, "band_gap_eV": 2.15, "band_gap_with_spin_orbit_eV": 1.87, "magnetic_order": "antiferromagnetic"}, "notes_on_the_results": {"notes": ["The gap with spin–orbit coupling is HSE06's, less the 0.29 eV that the coupling takes from the gap in r²SCAN+U+rVV10 on this structure.", "The remaining notes are on the crystal's structure and ground state.", "The crystal's relaxation began in space group C2/m with 12 atoms in the primitive cell, and ended within 0.03 Å of the higher symmetry of space group R-3m.", "The ground state's band edges weren't searched for again with spin–orbit coupling, so its gap with that may be too wide."]}, "run_times": {"this_property": ["HSE06 single point with band energies (24 atoms, 9 k-points, bands at 5 k-points, spin-polarised): 1.7 min on 32 vCPUs (Intel Xeon)."]}}